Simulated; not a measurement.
{"formula": "SrAgAs", "space_group": "I4_1md", "property": "plasma frequency and Fermi velocity", "method": {"name": "r²SCAN+rVV10", "program": "The DFT code and BoltzTraP2 26.3.1", "known_error": "In our tests on 28 metals, its plasma frequencies missed the measured ones by 13% in the median and were mostly too high, most of all in the magnets Fe and FeSn, at 1.7 and 2.6 times the measured."}, "notes": ["BoltzTraP2 interpolated the bands from 335 irreducible k-points. The sums over the Fermi surface are at 300 K, without spin–orbit coupling. The plasma frequency is Drude's, unscreened. All electrons are taken to have one mean free path λ, which isn't calculated. Correlations that make electrons heavier are left out."], "caution": "Some of these results are doubtful; see the notes after them.", "values": {"plasma_frequency_eV": 0.18, "rms_fermi_velocity_1e5_m_per_s": 1.79, "resistivity_times_mean_free_path_1e-16_ohm_m2": null, "lowest_plasma_frequency_eV": 0.14, "highest_plasma_frequency_eV": 0.19, "resistivity_times_mean_free_path_along_best_axis_1e-16_ohm_m2": null, "resistivity_times_mean_free_path_along_worst_axis_1e-16_ohm_m2": null}, "structure": {"cell": {"a": 4.39, "c": 15.626}, "sites": [["Sr", "4a", 0, 0, 0], ["Ag", "4a", 0, 0, 0.4163], ["As", "4a", 0, 0, 0.5816]], "relaxed_in": "r²SCAN+rVV10", "starting_structure": "a calculated one from the Alexandria database"}, "ground_state": {"method": "r²SCAN+rVV10", "program": "dft", "energy_above_hull_meV_per_atom": 75, "magnetic_order": "none"}, "notes_on_the_results": {"notes": ["The plasma frequency is 0.19 eV in the ab plane and 0.14 along c, with a root mean square of 0.18. On their own k-mesh, these sums have 0.010 states per eV and atom at the Fermi level.", "The resistivity times λ is 2600 × 10⁻¹⁶ Ω m² in the ab plane and 6600 along c, with a harmonic mean of 3300. A product of over 999 isn't given as a value, since it is only rough, and the k-mesh's noise can make it far too low.", "A plasma frequency under 0.2 eV may be mostly the k-mesh's noise.", "In this method it has few carriers, whose number rests on a slight overlap of the bands, so these figures are only rough.", "The remaining notes are on the crystal's structure and ground state.", "The crystal lies 75 meV per atom above another structure of this formula, a measured one (COD 7209311) in space group P6_3/mmc.", "The ground state's bands, in r²SCAN+rVV10, touch or overlap only slightly, and that functional can close a real gap."]}, "run_times": {"this_property": ["r²SCAN+rVV10 single point with band energies (6 atoms, 400 k-points, bands at 60 k-points): 31 s on 4 vCPUs (Intel Xeon).", "r²SCAN+rVV10 single point with band energies, 4 runs (6 atoms, 400 k-points): from 13 s (bands at 320 k-points) to 23 s (bands at 335 k-points) on 16 vCPUs (Intel Xeon), summing to 74 s.", "BoltzTraP2, band interpolation and Boltzmann transport, 3 runs (6 atoms, 4 bands): from 2 s (60 irreducible k-points) to 2 s (335 irreducible k-points) on 4 vCPUs (AMD EPYC), summing to 6 s.", "Together these used 22 vCPU-minutes."]}}